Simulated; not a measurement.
{"formula": "Ga4NbO8", "space_group": "C2/m", "property": "magnetic ordering temperature, exchange couplings and magnons", "method": {"name": "r²SCAN fit to collinear orders' energies, with a classical Monte Carlo", "program": "The DFT code and UppASD 6.0.2", "known_error": "On insulators in our tests, it came within a quarter of the measured ordering temperature for 8 of 17, and was mostly too high."}, "notes": ["The couplings are from the energies of collinear orders, with the relaxed crystal held. 8 runs were made, in cells of up to 26 atoms. The k-meshes have 60 to 80 points.", "The Curie–Weiss temperature is much rougher than an ordering temperature, and can have the wrong sign where couplings compete.", "A coupling's neighbours are the number of such pairs that an atom of its first site has, on average.", "The model lacks the coupling between spins two steps apart along a row of neighbours that repeats every 3.01 Å. Where other fits of ours had such a coupling, it made 23 of 149 otherwise stable orders unstable, so a spiral isn't ruled out for the crystal.", "With the same couplings, quantum spins S would have mean-field and Curie–Weiss temperatures (S + 1)/S times as large as these classical ones.", "The remaining notes are on the crystal's structure and ground state.", "r²SCAN can choose the wrong magnetic order, or give one to a crystal that really has none."], "caution": "Some of these results are doubtful; see the notes after them.", "structure": {"cell": {"a": 12.414, "b": 3.01, "c": 9.788, "beta": 125.25}, "sites": [["Ga", "4i", 0.2363, 0, 0.6282], ["Ga", "4i", 0.4603, 0, 0.2903], ["Nb", "2a", 0, 0, 0], ["O", "4i", 0.1057, 0, 0.6777], ["O", "4i", 0.1705, 0, 0.2242], ["O", "4i", 0.3551, 0, 0.5445], ["O", "4i", 0.4372, 0, 0.089]], "relaxed_in": "r²SCAN", "starting_structure": "a calculated one, made by putting other elements into a structure from the Materials Project or the Crystallography Open Database and relaxing it with the learned potential PET-OMat"}, "values": {"neel_temperature_K": null, "mean_field_temperature_K": 149, "curie_weiss_temperature_K": -146, "model_keeps_the_order": true, "magnon_bandwidth_meV": 195, "fastest_magnon_speed_km_per_s": 88, "mean_spins_with_what_they_induce_μB": {"Nb": 0.4}, "chief_couplings": [{"pair": "Nb–Nb", "distance_Å": 3.01, "neighbours": 2, "spins": "opposed", "J_meV": -19.2}, {"pair": "Nb–Nb", "distance_Å": 6.39, "neighbours": 4, "spins": "half opposed", "J_meV": 0.21}]}, "ground_state": {"method": "r²SCAN", "program": "dft", "energy_above_hull_meV_per_atom": 32, "magnetic_order": "antiferromagnetic"}, "notes_on_the_results": {"notes": ["They are fitted to E = −Σ J e·e over pairs of unit vectors, so a positive J favours parallel spins. There are 3 couplings, out to 8.2 Å, which take in those of longer bonds. Of the couplings, 1 is too small to tell from none, and taken as none. The fit has no separate term for one bond within that reach. The fit misses the energies by 0.08 meV per spin, where those energies span 39 meV per spin.", "All of one atom's couplings add up to: Nb +38.5 meV. In such a sum each counts as positive where it favours this order. In the model, parallel spins lie 38 meV per spin above this order, with the structure held.", "In the model this order is stable against every small turn, so no spiral, canting or other order lies lower.", "In a classical Monte Carlo (UppASD) it orders at 5.2 K, against 149 K in mean field. Its couplings of over a twentieth of the strongest join the spins only into chains. The Monte Carlo's figure then rests on what little holds the order together, and on the shape of the sample that was simulated, so it isn't given as a value. Whether and where the real crystal orders would also depend on quantum fluctuations and on the anisotropy, which is left out.", "The magnons are from linear spin-wave theory without anisotropy. The long waves' speed in the slowest direction couldn't be settled.", "The remaining notes are on the crystal's structure and ground state.", "In r²SCAN, a gap as narrow as this crystal's is often half the real one, or less."]}, "run_times": {"this_property": ["r²SCAN single point, 8 runs (26 atoms, spin-polarised): from 17 s (80 k-points) to 41 s (75 k-points) on 16 vCPUs (AMD EPYC), summing to 3.4 min.", "UppASD, classical Heisenberg Monte Carlo temperature scan with the model's ground state and spin waves (2 spins and 6 couplings per cell, supercells of some thousands of spins): 27 s on 16 vCPUs (AMD EPYC).", "Together these used 62 vCPU-minutes."]}}